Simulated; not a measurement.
{"formula": "PrMo2Si2C", "space_group": "P4/mmm", "property": "Bader charges", "method": {"name": "r²SCAN, with Bader's analysis of the density", "program": "our DFT code", "known_error": "In our tests on ten compounds of lanthanides with 4f in the core, our DFT code's charge on the lanthanide was 0.03 to 0.08 e higher than VASP's, and no other element's differed by more."}, "notes": ["A Bader charge is not an oxidation state: in a salt it's usually smaller, and in an alloy it also counts how the atoms share the space.", "Our own script averages the atoms' charges, and gives any maximum of the density on a bond between two like atoms of a non-metal or metalloid to those atoms.", "Electrons between the atoms, as in an electride, count as an atom's unless the density has a maximum there.", "The remaining notes are on the crystal's structure and ground state.", "Pr is calculated as trivalent, with its 4f electrons held in the core, so their moment and levels are left out. Its PAW file is pslibrary's, regenerated with an added f projector that was set by agreement with VASP."], "structure": {"cell": {"a": 4.222, "c": 5.448}, "sites": [["Pr", "1a", 0, 0, 0], ["Mo", "2e", 0, 0.5, 0.5], ["Si", "2h", 0.5, 0.5, 0.2228], ["C", "1b", 0, 0, 0.5]], "relaxed_in": "r²SCAN", "starting_structure": "a measured one from the Crystallography Open Database"}, "values": {"mean_charges_e": {"Pr": 1.59, "Mo": 0.63, "Si": -0.68, "C": -1.49}, "mean_basin_volumes_Å3": {"Pr": 19.1, "Mo": 15.0, "Si": 18.5, "C": 11.0}}, "ground_state": {"method": "r²SCAN", "program": "our DFT code", "energy_above_hull_meV_per_atom": 0, "magnetic_order_without_4f_moments": "none"}, "run_times": {"this_property": ["Our DFT code, r²SCAN single point with Bader charges (6 atoms, 864 k-points): 26 s on 4 vCPUs (AMD EPYC)."]}}